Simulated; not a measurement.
{"material": "amorphous SiO₂/largely crystalline HfO₂ with an oxide layer of 75% Ga and 25% Nb", "family": "dipole layers between amorphous silica and largely crystalline hafnia", "design": {"dopant": "Nb", "codopant": "Ga", "share": 75}, "added_cations_1e14_per_cm2": {"Ga": 5.44, "Nb": 1.81}, "method": "Learned potentials made this structure. NEP89 quenched the two films, and PET-MAD relaxed them, and then, with every mass set to 25 u, melted the middle of the stack at 5000 K, held it at 3200 K for 4.5 ps, cooled it to 1400 K in 9 ps and then to 100 K, and relaxed it. r²SCAN at 500 eV (PAW, Γ point, dipole correction) then relaxed it for up to 12 steps, towards 0.12 eV/Å. Atoms tagged 0 stayed where the potentials put them, and those tagged 2 moved as one body. The undoped stacks' and crystalline oxides' values were calculated beforehand in the DFT code, with the same PAW files. A threshold shift is the vacuum step of a blank, which is the same stack with a layer of HfO₂, less this stack's.", "check_against_measurements": "This method missed its check: for six elements, differences between mean shifts were 0.32 V off, where 0.25 was allowed and predicting no change gives 0.44. That supports a large change's direction, and not its size. The other quantities are unchecked. No measured shift was compared for Ga. No measured shift was compared for Nb.", "limits": "There is no silicon channel, gate metal or fixed charge, and the layer was put at the interface by hand. The potentials have no explicit long-range electrostatics. PET-MAD's energies favour large dipoles more than r²SCAN's do, so it probably exaggerates differences between layers. The slab's free faces can set its gap. The melt's height is fixed by an assumed volume for each oxide, which the added thickness mostly repeats.", "note": "This is one small glass. Its step scatters from glass to glass by 0.6 to 1.2 V, depending on the layer, so only the mean of many is a prediction. A state's shares are as the DFT code divides it among the atoms, and another division would give other shares.", "zero_of_the_shifts": "The blank only adds HfO₂ to HfO₂, which should shift nothing, yet its vacuum step lies 0.26 ± 0.05 V from that of the stack with no layer, for an unknown cause. So the zero of these shifts is unsure by about that much, and those from the blank were mostly more negative than the measured ones.", "threshold_shift_of_all_cells_V": {"mean": 0.107, "standard_error": 0.062, "cells": 126, "mean_from_the_stack_with_no_layer": 0.369}, "r2SCAN": {"vacuum_step_hafnia_less_silica_eV": -2.057, "slab_gap_eV": 2.921, "highest_filled_state_shares": {"O": 0.92, "Si": 0.0, "Hf": 0.05, "Nb": 0.01, "Ga": 0.01}, "lowest_empty_state_shares": {"O": 0.31, "Si": 0.0, "Hf": 0.05, "Nb": 0.63, "Ga": 0.01}, "threshold_shift_V": 1.309, "largest_force_left_eV_per_angstrom": 0.279, "dopants": {"Ga": {"effective_coordination_number": 4.13, "oxygen_bond_angstrom": 1.878, "share_of_its_oxygens_on_Si": 0.24, "share_of_its_oxygens_on_Hf": 0.71}, "Nb": {"effective_coordination_number": 4.76, "oxygen_bond_angstrom": 1.929, "share_of_its_oxygens_on_Si": 0.1, "share_of_its_oxygens_on_Hf": 0.8}}, "Si_O_Si_bridges": 45, "oxygens_on_one_Si": 6, "O_O_bonds": 0}, "structure_from_the_learned_potentials": {"cell_angstrom": [10.5, 10.5, 29.0], "elements": "O Si Si O Si Si O O O O O O O O Si Si O Si O O Si O Si O O O O O O O O O Si Si Si Si O Si O O O O O O O O O Si Si Si O O Si O Si Si Si O O Si O Si O O O O O O O O Si O O O O Hf O Hf Hf O O Hf O O Hf O O O O O O O O O Hf O O O O Hf Hf O Hf Hf Hf O O Hf O Hf O O Hf Hf Hf O Hf O Hf Hf O Hf O O O O O O O O O O O O Hf O O Hf O O Hf Hf O O O O O Nb O Ga O O Ga Nb O Ga O O Ga O O O O Ga O Ga", "tags": "0011110101001001111010101000011110000011100111111000010001011110000010012121122121112112222211121212122112222122222112121111111221211112222112121111111111111111111111", "positions_angstrom": [[3.792, 8.636, 7.726], [7.759, 6.128, 5.993], [9.903, 1.093, 9.512], [3.012, 8.429, 12.08], [0.303, 8.57, 9.07], [3.068, 8.705, 10.498], [2.529, 9.743, 5.797], [3.971, 5.114, 9.898], [0.84, 8.974, 7.6], [9.749, 7.321, 9.108], [9.82, 1.981, 8.129], [0.315, 0.647, 6.109], [1.632, 8.15, 9.924], [5.934, 2.507, 5.703], [5.158, 8.145, 8.467], [5.9, 0.372, 11.97], [8.053, 3.516, 11.854], [3.206, 1.048, 9.141], [4.437, 1.024, 12.314], [5.305, 6.587, 8.085], [0.758, 1.389, 12.057], [7.894, 6.068, 7.604], [4.71, 4.957, 11.326], [7.062, 10.428, 5.657], [6.508, 3.033, 9.741], [6.581, 5.103, 5.545], [7.075, 1.338, 7.855], [5.059, 8.904, 5.42], [7.426, 7.683, 5.584], [4.583, 8.183, 10.0], [5.364, 7.132, 14.144], [6.09, 0.477, 10.34], [7.374, 4.171, 10.539], [0.003, 4.905, 6.132], [1.467, 10.311, 6.882], [2.9, 5.617, 5.926], [6.392, 8.9, 7.725], [5.436, 4.038, 6.01], [4.445, 3.505, 11.974], [4.133, 5.871, 12.501], [8.605, 1.402, 10.43], [0.161, 3.307, 5.979], [8.515, 2.015, 5.806], [6.284, 5.251, 11.05], [10.375, 8.063, 14.087], [0.62, 1.623, 10.454], [3.12, 2.266, 10.201], [8.42, 1.949, 11.961], [6.1, 1.569, 9.123], [7.073, 1.446, 6.236], [10.377, 5.223, 7.731], [4.625, 1.343, 8.434], [3.629, 8.592, 6.09], [8.587, 4.913, 9.753], [6.535, 8.962, 6.086], [9.963, 1.967, 6.508], [4.356, 5.309, 8.35], [2.077, 2.188, 12.588], [9.2, 5.596, 5.411], [3.505, 2.231, 11.777], [3.102, 10.263, 10.093], [4.424, 5.748, 14.12], [10.032, 9.966, 9.466], [1.372, 5.433, 5.458], [4.016, 4.548, 5.339], [2.956, 5.472, 7.552], [5.168, 4.098, 7.625], [2.117, 0.875, 7.955], [9.845, 1.835, 12.751], [3.246, 7.139, 5.518], [9.157, 5.873, 8.584], [7.182, 1.158, 12.627], [4.334, 7.551, 23.661], [2.037, 10.114, 17.748], [0.837, 10.365, 23.616], [6.103, 0.196, 19.591], [4.273, 9.379, 19.931], [0.836, 3.746, 22.126], [4.337, 8.997, 22.139], [0.769, 1.373, 20.011], [6.088, 5.16, 21.645], [2.599, 5.645, 19.466], [2.98, 5.853, 14.783], [1.001, 0.149, 15.082], [4.336, 3.745, 22.128], [7.817, 1.301, 19.818], [4.503, 6.498, 19.743], [6.088, 10.41, 21.655], [0.835, 5.111, 23.601], [7.834, 10.365, 23.616], [7.838, 5.112, 23.601], [2.586, 5.159, 21.645], [7.766, 3.992, 19.91], [7.894, 6.563, 19.781], [2.476, 0.346, 19.629], [7.834, 2.307, 23.657], [6.304, 6.793, 17.915], [7.834, 7.552, 23.66], [6.244, 9.379, 18.158], [6.085, 6.407, 23.231], [7.919, 8.143, 18.348], [4.334, 2.305, 23.659], [0.836, 8.999, 22.141], [9.504, 7.077, 15.649], [7.899, 2.712, 18.315], [2.587, 2.63, 21.844], [9.586, 7.884, 21.85], [7.836, 8.998, 22.14], [9.585, 10.411, 21.66], [6.16, 5.403, 19.441], [6.085, 7.884, 21.848], [2.585, 10.412, 21.657], [9.585, 6.406, 23.231], [9.584, 1.164, 23.24], [2.586, 6.407, 23.231], [0.91, 9.344, 20.019], [9.618, 5.5, 19.521], [0.836, 2.307, 23.656], [9.597, 0.218, 19.609], [6.085, 1.16, 23.238], [9.622, 1.682, 18.157], [0.81, 8.183, 18.249], [2.692, 7.457, 18.389], [4.356, 1.349, 19.61], [0.865, 4.124, 19.947], [0.812, 2.661, 16.48], [6.124, 1.656, 18.007], [9.585, 2.632, 21.846], [4.34, 10.363, 23.613], [0.025, 5.236, 15.458], [4.337, 5.111, 23.602], [7.646, 5.971, 15.514], [0.76, 6.652, 19.677], [3.931, 2.08, 16.419], [4.614, 8.042, 18.303], [9.587, 5.159, 21.644], [6.084, 2.632, 21.845], [7.834, 3.746, 22.127], [2.586, 7.885, 21.849], [4.305, 4.002, 19.687], [2.119, 1.183, 16.441], [2.586, 1.162, 23.239], [7.891, 9.294, 20.062], [0.836, 7.551, 23.66], [0.954, 10.303, 12.351], [0.996, 7.496, 16.317], [2.376, 4.895, 17.632], [1.33, 9.274, 13.905], [8.072, 3.134, 16.109], [6.739, 4.408, 15.827], [9.539, 6.87, 17.803], [4.729, 8.117, 16.379], [0.654, 2.792, 18.648], [4.476, 2.676, 18.152], [7.942, 8.344, 16.185], [6.331, 7.465, 15.785], [5.841, 9.413, 12.608], [9.609, 9.392, 18.101], [4.419, 8.549, 13.305], [5.3, 4.545, 14.749], [6.052, 4.115, 17.697], [3.089, 9.13, 14.472], [9.576, 4.152, 18.016], [9.841, 3.707, 16.157], [2.449, 2.11, 18.373], [1.812, 5.792, 16.124]]}, "structure_after_r2SCAN": {"cell_angstrom": [10.5, 10.5, 29.0], "elements": "O Si Si O Si Si O O O O O O O O Si Si O Si O O Si O Si O O O O O O O O O Si Si Si Si O Si O O O O O O O O O Si Si Si O O Si O Si Si Si O O Si O Si O O O O O O O O Si O O O O Hf O Hf Hf O O Hf O O Hf O O O O O O O O O Hf O O O O Hf Hf O Hf Hf Hf O O Hf O Hf O O Hf Hf Hf O Hf O Hf Hf O Hf O O O O O O O O O O O O Hf O O Hf O O Hf Hf O O O O O Nb O Ga O O Ga Nb O Ga O O Ga O O O O Ga O Ga", "tags": "0011110101001001111010101000011110000011100111111000010001011110000010012121122121112112222211121212122112222122222112121111111221211112222112121111111111111111111111", "positions_angstrom": [[3.792, 8.636, 7.726], [7.759, 6.128, 5.993], [9.922, 1.101, 9.516], [3.064, 8.42, 12.022], [0.305, 8.576, 9.071], [3.088, 8.746, 10.473], [2.529, 9.743, 5.797], [3.998, 5.236, 9.93], [0.84, 8.974, 7.6], [9.754, 7.322, 9.111], [9.82, 1.981, 8.129], [0.315, 0.647, 6.109], [1.649, 8.188, 9.907], [5.934, 2.507, 5.703], [5.158, 8.145, 8.467], [5.904, 0.499, 11.964], [8.046, 3.572, 11.855], [3.202, 1.084, 9.144], [4.467, 1.222, 12.286], [5.305, 6.587, 8.085], [0.809, 1.522, 12.066], [7.894, 6.068, 7.604], [4.76, 5.136, 11.363], [7.062, 10.428, 5.657], [6.494, 3.072, 9.739], [6.581, 5.103, 5.545], [7.075, 1.338, 7.855], [5.059, 8.904, 5.42], [7.426, 7.683, 5.584], [4.616, 8.242, 9.99], [5.344, 7.506, 14.369], [6.115, 0.536, 10.342], [7.376, 4.206, 10.527], [0.003, 4.905, 6.132], [1.467, 10.311, 6.882], [2.9, 5.617, 5.926], [6.392, 8.9, 7.725], [5.436, 4.038, 6.01], [4.393, 3.712, 12.009], [4.368, 6.105, 12.592], [8.636, 1.454, 10.432], [0.161, 3.307, 5.979], [8.515, 2.015, 5.806], [6.332, 5.335, 11.023], [10.193, 8.756, 14.237], [0.66, 1.603, 10.451], [3.152, 2.355, 10.156], [8.445, 2.014, 11.952], [6.098, 1.604, 9.113], [7.073, 1.446, 6.236], [10.377, 5.223, 7.731], [4.625, 1.343, 8.434], [3.629, 8.592, 6.09], [8.61, 4.901, 9.743], [6.535, 8.962, 6.086], [9.963, 1.967, 6.508], [4.356, 5.309, 8.35], [2.08, 2.44, 12.521], [9.2, 5.596, 5.411], [3.517, 2.412, 11.735], [3.109, 10.32, 10.12], [4.535, 6.063, 14.23], [10.03, 9.973, 9.473], [1.372, 5.433, 5.458], [4.016, 4.548, 5.339], [2.956, 5.472, 7.552], [5.168, 4.098, 7.625], [2.117, 0.875, 7.955], [9.873, 1.929, 12.731], [3.246, 7.139, 5.518], [9.157, 5.873, 8.584], [7.208, 1.235, 12.629], [4.472, 8.463, 23.788], [2.201, 10.987, 17.899], [0.975, 11.277, 23.744], [6.246, 1.078, 19.719], [4.402, 10.282, 20.047], [0.974, 4.657, 22.254], [4.475, 9.909, 22.266], [0.909, 2.25, 20.181], [6.226, 6.072, 21.772], [2.719, 6.558, 19.591], [3.076, 6.136, 14.888], [1.356, 0.84, 15.261], [4.474, 4.656, 22.256], [7.975, 2.182, 19.972], [4.634, 7.414, 19.866], [6.226, 11.322, 21.782], [0.973, 6.023, 23.728], [7.972, 11.277, 23.743], [7.976, 6.024, 23.729], [2.724, 6.071, 21.773], [7.909, 4.898, 20.035], [8.008, 7.459, 19.876], [2.619, 1.239, 19.767], [7.972, 3.219, 23.784], [6.381, 7.648, 18.009], [7.972, 8.464, 23.787], [6.366, 10.254, 18.288], [6.223, 7.319, 23.358], [8.026, 9.018, 18.44], [4.472, 3.217, 23.787], [0.974, 9.911, 22.269], [9.496, 7.782, 15.789], [8.056, 3.568, 18.485], [2.725, 3.542, 21.971], [9.724, 8.796, 21.977], [7.974, 9.91, 22.267], [9.723, 11.323, 21.787], [6.271, 6.294, 19.557], [6.223, 8.796, 21.976], [2.723, 11.323, 21.784], [9.723, 7.318, 23.359], [9.722, 2.076, 23.368], [2.724, 7.319, 23.358], [1.034, 10.223, 20.122], [9.744, 6.396, 19.642], [0.974, 3.219, 23.783], [9.747, 1.072, 19.732], [6.223, 2.072, 23.365], [9.791, 2.548, 18.306], [0.943, 9.061, 18.333], [2.81, 8.351, 18.507], [4.504, 2.253, 19.769], [1.008, 5.028, 20.095], [0.958, 3.461, 16.523], [6.284, 2.522, 18.168], [9.723, 3.544, 21.973], [4.478, 11.275, 23.74], [0.12, 6.024, 15.613], [4.475, 6.023, 23.729], [7.688, 6.675, 15.654], [0.875, 7.559, 19.795], [4.1, 2.92, 16.594], [4.724, 8.94, 18.393], [9.725, 6.071, 21.771], [6.222, 3.544, 21.972], [7.972, 4.658, 22.254], [2.724, 8.797, 21.976], [4.433, 4.91, 19.806], [2.278, 2.048, 16.572], [2.724, 2.074, 23.366], [8.027, 10.184, 20.174], [0.974, 8.463, 23.788], [1.145, 10.517, 12.568], [1.138, 8.353, 16.326], [2.45, 5.81, 17.773], [1.326, 9.76, 14.294], [8.239, 3.881, 16.295], [6.867, 5.069, 15.943], [9.68, 7.728, 17.918], [4.835, 9.01, 16.462], [0.801, 3.662, 18.844], [4.627, 3.547, 18.302], [7.96, 9.075, 16.308], [6.35, 8.165, 15.895], [5.82, 9.556, 12.624], [9.723, 10.252, 18.197], [4.372, 8.697, 13.236], [5.469, 4.905, 14.845], [6.186, 4.964, 17.832], [3.042, 9.208, 14.43], [9.751, 5.0, 18.163], [9.986, 4.479, 16.313], [2.582, 3.015, 18.525], [1.914, 6.577, 16.178]]}, "run_times": ["melt and quench of 2 cells with the learned potential PET-MAD, 64 runs (166 atoms): 2,062 to 4,913 s each on 4 vCPUs (AMD EPYC, Intel Xeon).", "r²SCAN relaxation, 128 runs (166 atoms): 105 to 1,262 s each on 16 vCPUs (AMD EPYC, Intel Xeon).", "HSE06 single point, 4 runs (166 atoms): 441 to 734 s each on 16 vCPUs (AMD EPYC)."]}